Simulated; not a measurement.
{"formula": "Lu2O2Se", "space_group": "P6_3/mmc", "property": "spin–orbit splittings at the band edges", "method": {"name": "r²SCAN with spin–orbit coupling", "program": "dft", "known_error": "In our tests on 11 semiconductors with no atom heavier than tellurium, r²SCAN's split-off energies were typically 5% under the measured ones (in Carrier and Wei, arXiv:cond-mat/0403409), while its gaps are usually too narrow, and its spin splittings have had only one test against measurement (Sakano et al., arXiv:1205.3005)."}, "notes": ["The bands, and so the gap, were made self-consistent with spin–orbit coupling, with no atom moved.", "The crystal has an inversion, which with time reversal keeps every level twofold, so no band's spins are split.", "r²SCAN puts lutetium's filled 4f level too high, so it may form the valence top here or mix into it, where a real crystal's doesn't.", "The remaining notes are on the crystal's structure and ground state.", "The gap in r²SCAN is typically 20 to 30% too narrow, by our tests."], "structure": {"cell": {"a": 3.739, "c": 13.391}, "sites": [["Lu", "4f", "1/3", "2/3", 0.1041], ["O", "4f", "1/3", "2/3", 0.5632], ["Se", "2b", 0, 0, 0.25]], "relaxed_in": "r²SCAN", "starting_structure": "a calculated one from the Alexandria database"}, "values": {"r²SCAN_gap_without_the_coupling_eV": 2.46, "r²SCAN_gap_with_the_coupling_eV": 2.31, "valence_top_at": "Γ", "conduction_bottom_at": "Γ", "valence_spin_splitting_meV": 0, "valence_spin_splitting_coefficient_α_eV_Å": 0, "conduction_spin_splitting_meV": 0, "conduction_spin_splitting_coefficient_α_eV_Å": 0}, "ground_state": {"method": "r²SCAN", "program": "dft", "energy_above_hull_meV_per_atom": 0, "magnetic_order": "none"}, "notes_on_the_results": {"notes": ["Without the coupling, neither edge is a threefold level that lies clear of the other bands, so no split-off energy is given."]}, "run_times": {"this_property": ["r²SCAN+SOC single point with band energies (10 atoms, 72 k-points, with a search for the band edges over many further k-points): 13 s on 16 vCPUs (Intel Xeon)."]}}